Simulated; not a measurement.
{"material": "ZrO2 with Ga on 6.25% of the cation sites and compensating vacancies on 1.56% of the O sites, as a (111) film at -1% biaxial strain", "series": ["Fluorite oxides with 2 Ga on cation sites and 1 anion vacancy, in a cell of 32 formula units, as a (111) film at -1% strain: the host changes", "ZrO2 with 2 X on cation sites and 1 anion vacancy, in a cell of 32 formula units, as a (111) film at -1% strain: the element X changes", "ZrO2 with 2 Ga on cation sites and 1 anion vacancy, in a cell of 32 formula units, as a (111) film: the strain changes"], "method": "Plane-wave PAW DFT in our DFT code, with static nuclei, in a neutral periodic cell of 32 formula units, Zr30Ga2O63. Structures were searched with the learned potential PET-MAD, which also proposed the steps, and relaxed on r²SCAN+rVV10's forces at the k-point (¼, ¼, ¼). Values in r²SCAN, PBEsol and LDA are each relaxed again in that functional, on its own lattice, and HSE06's are single points on the r²SCAN+rVV10 structures. Energies, gaps and charges are taken on four k-points that include Γ, after a search for lower electronic states, which also tries spin in the main method, and in the others if the gap is narrow. A gap is between the last filled and the first empty level there, a defect's included. The smooth cutoff is centred at 570 eV, or 510 eV in HSE06. The film is a bulk cell with no surfaces, whose plane is held at this strain from the same composition's stress-free polar phase (positive is tensile). It can stretch and shear out of that plane. The polar phase's long axis is a, its polar and spacer layers alternate along b, and its polar axis is c. Space groups are those of the pure oxides. The starting state was tested for a plateau by relaxing its atoms further, towards 0.001 eV/Å, and then its cell if they moved, and any fall of over 0.5 meV per formula unit was kept. The reversed states and any minimum on a route weren't tested so. The cations are in one fixed quasi-random arrangement. Coordinations are Hoppe's effective ones, with their weighted bond lengths. The dopants' and vacancies' sites aren't searched again in the reversed state, so it can differ in energy. Uniform reversal is a climbing elastic band on which the rows of anions along c are held in step, as is the ions' net shift along a and b. The atoms are otherwise free. A barrier is its top over the starting state. That top wasn't tested for a second unstable direction, so a lower way may lie beside it. The polarisation is half the charge that a reversal moves along c, by Berry phases. Those phases, and the images' and the reversed state's energies, are at (¼, ¼, ¼). The steepest slope is the field along c at which the band's own path would run downhill throughout. Nothing is relaxed in a field, so it only estimates the intrinsic coercive field. Real films switch by nuclei and moving walls, at lower fields. The free path holds no atoms, and its barrier depends on the cell's size. It was searched with PET-MAD, on which its way between the saddles rests. The other methods have only the saddle that is highest in the main one.", "known_errors": ["The checks against measurements give mean differences, for r²SCAN+rVV10 unless another method is named. Our marks were set beforehand. A value's is in brackets, and changes between compositions or stresses have to be within 50% of their size, with 80% going the right way.", "The polarisation by the tetragonal route, against spontaneous ones inferred from Y-doped HfO2 films: 12% off on 3 values (mark 20%). This met our marks.", "That polarisation, against √3 times the remanent one of (111) HfO2 films with Ce, Y or Zr: 2.1 times as large on 5 values (mark 20%); the changes are 46% off; 2 of 2 go the right way. This missed our marks. A remanent value counts only the part of a film that is polar and switches.", "The steepest slope of a uniform reversal's energy against its polarisation, on the route where it's least, against the coercive fields along c of (111) HfO2 films with Ce, Y or Zr: 7.7 times as large on 5 values (mark 50%). This missed our marks. Films switch by nuclei and moving walls.", "Barriers have no measured values. Other dopants weren't checked, nor the effects of vacancies or strain.", "VASP's r²SCAN+rVV10 differs by 4% on 22 barriers (of 74 meV per formula unit on average).", "In undoped crystals, on 24 barriers (of 106 meV per formula unit on average), the differences from the RPA are 5% for r²SCAN+rVV10, 7% for r²SCAN, 5% for PBEsol, 9% for LDA and 12% for HSE06.", "The free path is searched twice, the second time harder, and the lower sound one is kept. ", "Our DFT code warns that the Berry phases' mesh is coarse, but 2×2×4 k-points changed 15 polarisations by 0.3% at most.", "Another quasi-random arrangement of the dopants changed 48 uniform barriers by 11% on average, and 37 meV per formula unit at most."], "doubts": ["Some of these results are doubtful; see the notes after them."], "starting_state": {"r²SCAN+rVV10": {"a_b_c_A": [5.252, 5.045, 5.07], "angles_deg": [89.0, 89.0, 89.0], "volume_per_cation_site_A3": 33.57, "by_element": {"Ga": {"coordination": 4.3, "bond_A": 1.908, "bader_charge_e": 2.0}, "Zr": {"coordination": 6.5, "bond_A": 2.133, "bader_charge_e": 2.69}, "O": {"coordination": 3.2, "bond_A": 2.119, "bader_charge_e": -1.34}}, "mean_anion_shifts_from_fluorite_A": {"tetragonal_along_a": 0.342, "polar_along_c": 0.197, "antipolar_along_c": 0.197}, "mean_stress_in_the_plane_GPa": -2.5}, "gap_eV": {"r²SCAN+rVV10": 4.09, "HSE06": 5.22}}, "uniform_reversal": {"by the tetragonal structure": {"motion": "The threefold oxygens go back through their fluorite sites, and the same layers end polar.", "no_band_to_a_reversed_state": "In r²SCAN+rVV10 the reversed state relaxed to a structure nearer to the tetragonal phase. It ended 0.15 Å rms from the pure tetragonal phase, with 0 atoms over 0.7 Å from its sites, and 7% of the way to the polar phase.", "barrier_to_the_tetragonal_phase_meV_per_formula_unit": {"r²SCAN+rVV10": 3.0, "HSE06": 3.6}, "r²SCAN+rVV10": {"tetragonal_minimum": "yes", "anions'_mean_travel_against_the_cations_A": 0.174, "effective_charge_of_an_anion_over_that_travel_e": -1.97, "images": {"charge_switched_uC_per_cm2": [0.0, 4.6, 10.0, 14.1, 19.4, 25.5, 32.2], "energy_meV_per_formula_unit": [0.0, 1.3, 3.1, 2.5, -1.6, -8.2, -11.8], "largest_force_left_eV_per_A": 0.03}}, "top": {"r²SCAN+rVV10": {"a_b_c_A": [5.242, 5.06, 5.076], "angles_deg": [88.8, 89.1, 89.0], "volume_per_cation_site_A3": 33.64, "by_element": {"Ga": {"coordination": 4.0, "bond_A": 1.887, "bader_charge_e": 2.0}, "Zr": {"coordination": 6.3, "bond_A": 2.131, "bader_charge_e": 2.69}, "O": {"coordination": 3.1, "bond_A": 2.115, "bader_charge_e": -1.34}}, "mean_anion_shifts_from_fluorite_A": {"tetragonal_along_a": 0.322, "polar_along_c": 0.139, "antipolar_along_c": 0.121}, "mean_stress_in_the_plane_GPa": -1.7}, "gap_eV": {"r²SCAN+rVV10": 4.16, "HSE06": 5.29}}}, "with the layers changing roles": {"motion": "The spacer layers turn polar as the polar ones turn into spacers. Halfway is the Pbcn structure, or the tetragonal one where the antipolar shift vanishes.", "barrier_meV_per_formula_unit": {"r²SCAN+rVV10": 20.8, "r²SCAN": 18.8, "PBEsol": 21.1, "LDA": 22.8, "HSE06": 19.6}, "polarisation_uC_per_cm2": {"r²SCAN+rVV10": 38.0, "r²SCAN": 35.5, "PBEsol": 39.4, "LDA": 39.9}, "steepest_slope_as_a_field_there_and_back_MV_per_cm": {"r²SCAN": [4.9, 2.1], "PBEsol": [5.9, 3.2], "LDA": [8.5, 5.3]}, "reversed_state's_energy_meV_per_formula_unit": {"r²SCAN+rVV10": 17.1, "r²SCAN": 15.7, "PBEsol": 16.8, "LDA": 20.4}, "no_field": "In r²SCAN+rVV10 the band takes another way, or is too irregular for one.", "antipolar_shift_near_halfway_A": {"r²SCAN+rVV10": 0.0, "r²SCAN": 0.03, "PBEsol": 0.02, "LDA": 0.02}, "r²SCAN+rVV10": {"note": "A structure on the way lies below both polar states, so they're only metastable against it.", "polarisation_normal_to_the_film_uC_per_cm2": 22.5, "anions'_mean_travel_against_the_cations_A": 0.41, "effective_charge_of_an_anion_over_that_travel_e": -1.97, "images": {"charge_switched_uC_per_cm2": [0.0, 8.5, 15.8, 22.5, 28.3, 32.3, 35.1, 30.7, 39.2, 48.4, 57.0, 63.5, 76.0], "energy_meV_per_formula_unit": [0.0, 2.8, 3.5, -0.1, -3.5, -3.9, -2.3, -4.1, -1.3, 9.0, 18.4, 20.9, 17.1], "largest_force_left_eV_per_A": 0.06}}, "top": {"r²SCAN+rVV10": {"a_b_c_A": [5.271, 5.053, 5.078], "angles_deg": [88.8, 88.8, 88.7], "volume_per_cation_site_A3": 33.79, "by_element": {"Ga": {"coordination": 4.6, "bond_A": 1.932, "bader_charge_e": 2.01}, "Zr": {"coordination": 6.3, "bond_A": 2.127, "bader_charge_e": 2.69}, "O": {"coordination": 3.1, "bond_A": 2.114, "bader_charge_e": -1.34}}, "mean_anion_shifts_from_fluorite_A": {"tetragonal_along_a": 0.336, "polar_along_c": -0.141, "antipolar_along_c": 0.139}, "mean_stress_in_the_plane_GPa": -1.5}, "gap_eV": {"r²SCAN+rVV10": 4.04, "HSE06": 5.15}}}, "across the cation planes": {"motion": "The threefold oxygens go on through a plane of cations, by the Pbcm structure. That moves charge the opposite way to the other two routes.", "barrier_meV_per_formula_unit": {"r²SCAN+rVV10": 117.0, "r²SCAN": 131.1, "PBEsol": 118.8, "LDA": 115.6, "HSE06": 151.1}, "polarisation_uC_per_cm2": {"r²SCAN+rVV10": 74.9, "r²SCAN": 76.2, "PBEsol": 74.0, "LDA": 75.6}, "steepest_slope_as_a_field_there_and_back_MV_per_cm": {"r²SCAN+rVV10": [14.2, 12.5], "r²SCAN": [15.3, 13.1], "PBEsol": [14.7, 12.9], "LDA": [14.9, 13.5]}, "reversed_state's_energy_meV_per_formula_unit": {"r²SCAN+rVV10": 8.4, "r²SCAN": 9.2, "PBEsol": 6.8, "LDA": 8.2}, "r²SCAN+rVV10": {"polarisation_normal_to_the_film_uC_per_cm2": 44.4, "anions'_mean_travel_against_the_cations_A": 0.795, "effective_charge_of_an_anion_over_that_travel_e": -2.01, "images": {"charge_switched_uC_per_cm2": [0.0, 8.8, 18.1, 30.3, 46.5, 64.5, 83.7, 107.0, 127.0, 141.2, 149.8], "energy_meV_per_formula_unit": [0.0, 3.4, 14.8, 46.5, 84.3, 106.3, 116.8, 95.2, 50.7, 16.7, 8.4], "largest_force_left_eV_per_A": 0.04}}, "top": {"r²SCAN+rVV10": {"a_b_c_A": [5.247, 4.98, 5.021], "angles_deg": [90.3, 89.6, 89.8], "volume_per_cation_site_A3": 32.79, "by_element": {"Ga": {"coordination": 5.2, "bond_A": 1.976, "bader_charge_e": 1.99}, "Zr": {"coordination": 6.2, "bond_A": 2.128, "bader_charge_e": 2.67}, "O": {"coordination": 3.1, "bond_A": 2.105, "bader_charge_e": -1.34}}, "mean_anion_shifts_from_fluorite_A": {"tetragonal_along_a": 0.367, "polar_along_c": 0.636, "antipolar_along_c": 0.636}, "mean_stress_in_the_plane_GPa": -1.0}, "gap_eV": {"r²SCAN+rVV10": 3.81, "HSE06": 4.95}}}}, "easiest_uniform_route": {"r²SCAN+rVV10": "with the layers changing roles", "r²SCAN": "with the layers changing roles", "PBEsol": "with the layers changing roles", "LDA": "with the layers changing roles", "HSE06": "with the layers changing roles"}, "lowest_free_path_found": {"search": "PET-MAD relaxed 8 paths, towards 2 reversed states. The one that was kept, by its r²SCAN+rVV10 top, began as the route with the layers changing roles, taken as a moving front. It has 1 high summit in PET-MAD, of which r²SCAN+rVV10 refined 1.", "barrier_meV_per_formula_unit": {"r²SCAN+rVV10": 18.0, "r²SCAN": 16.2, "PBEsol": 18.0, "LDA": 20.8, "HSE06": 16.1}, "PET-MAD": {"deepest_well_on_the_way_under_both_polar_states_meV_per_formula_unit": 9}, "r²SCAN+rVV10": {"barrier_eV_per_cell": 0.58, "barrier_over_the_lowest_uniform_one": 0.87, "rows_of_oxygen_at_the_top": {"under a fifth of the way": 0, "on their way": 5, "over four fifths of the way": 11}}, "top": {"r²SCAN+rVV10": {"a_b_c_A": [5.277, 5.046, 5.08], "angles_deg": [88.9, 88.7, 88.7], "volume_per_cation_site_A3": 33.8, "by_element": {"Ga": {"coordination": 4.6, "bond_A": 1.931, "bader_charge_e": 2.01}, "Zr": {"coordination": 6.3, "bond_A": 2.129, "bader_charge_e": 2.69}, "O": {"coordination": 3.2, "bond_A": 2.116, "bader_charge_e": -1.34}}, "mean_anion_shifts_from_fluorite_A": {"tetragonal_along_a": 0.348, "polar_along_c": -0.171, "antipolar_along_c": 0.175}, "mean_stress_in_the_plane_GPa": -1.6}, "gap_eV": {"r²SCAN+rVV10": 4.0, "HSE06": 5.11}}}, "changes": {"from": "ZrO2 with Ga on 6.25% of the cation sites and compensating vacancies on 1.56% of the O sites, as a (111) film at 0% biaxial strain", "the barrier to uniform reversal with the layers changing roles, in meV per formula unit": {"r²SCAN+rVV10": -6.9, "r²SCAN": -6.8, "PBEsol": -8.9, "methods_agree_on_the_sign": "yes"}, "the barrier to uniform reversal across the cation planes, in meV per formula unit": {"r²SCAN+rVV10": -10.6, "r²SCAN": -9.4, "PBEsol": -9.8, "LDA": -10.3, "HSE06": -8.0, "methods_agree_on_the_sign": "yes"}, "the barrier on the lowest free path found, in meV per formula unit": {"r²SCAN+rVV10": -5.4, "r²SCAN": -5.1, "PBEsol": -5.8, "LDA": -5.0, "HSE06": -4.7, "methods_agree_on_the_sign": "yes"}, "the polarisation that reverses across the cation planes, in μC/cm²": {"r²SCAN+rVV10": 3.2, "r²SCAN": 3.1, "PBEsol": 3.2, "LDA": 4.4, "methods_agree_on_the_sign": "yes"}}, "r²SCAN+rVV10_structure_at_the_top_with_the_layers_changing_roles": {"cell_A": [[10.542, 0.104, 0.099], [0.125, 10.104, 0.099], [0.125, 0.104, 10.154]], "fractional_positions": {"Ga": "0.9917 0.9917 0.0088; 0.2307 0.5113 0.2741", "Zr": "0.0105 0.9876 0.5243; 0.9970 0.2383 0.2547; 0.9935 0.2404 0.7701; 0.0032 0.4918 0.0175; 0.0121 0.4891 0.5131; 0.9951 0.7546 0.2570; 0.9774 0.7454 0.7604; 0.2449 0.0094 0.2781; 0.2585 0.0226 0.7594; 0.2599 0.2745 0.0420; 0.2621 0.2677 0.5248; 0.2369 0.5010 0.7757; 0.2625 0.7541 0.0318; 0.2616 0.7487 0.5178; 0.5034 0.9961 0.0276; 0.5063 0.9937 0.5233; 0.4946 0.2559 0.2785; 0.4848 0.2621 0.7842; 0.5117 0.4956 0.0308; 0.5138 0.4940 0.5251; 0.4902 0.7501 0.2741; 0.4826 0.7568 0.7749; 0.7423 0.9936 0.2737; 0.7350 0.9946 0.7717; 0.7598 0.2489 0.0232; 0.7650 0.2511 0.5226; 0.7495 0.4941 0.2721; 0.7382 0.4889 0.7720; 0.7573 0.7559 0.0247; 0.7596 0.7513 0.5189", "O": "0.1631 0.1347 0.1456; 0.0848 0.1107 0.3807; 0.1593 0.1189 0.6215; 0.0838 0.0767 0.8695; 0.1018 0.3759 0.1451; 0.1636 0.3806 0.3942; 0.1063 0.3655 0.6475; 0.1418 0.3657 0.8972; 0.1652 0.6164 0.1315; 0.0813 0.6155 0.3699; 0.1647 0.6069 0.6181; 0.0830 0.6230 0.8763; 0.0996 0.8716 0.1011; 0.1482 0.8660 0.3883; 0.1089 0.8675 0.6629; 0.4137 0.1504 0.1259; 0.3400 0.1340 0.3867; 0.4079 0.1327 0.6418; 0.3263 0.1599 0.8804; 0.3543 0.4031 0.1665; 0.4134 0.3656 0.4188; 0.3564 0.3866 0.6570; 0.3900 0.3976 0.9076; 0.4210 0.6579 0.1079; 0.3344 0.6310 0.3664; 0.4183 0.6439 0.6193; 0.3207 0.6566 0.8643; 0.3518 0.8924 0.1479; 0.3978 0.8782 0.3967; 0.3543 0.8845 0.6404; 0.3774 0.8951 0.8955; 0.6636 0.1017 0.1166; 0.5850 0.1043 0.3701; 0.6657 0.1007 0.6135; 0.5760 0.1034 0.8686; 0.6094 0.3612 0.1497; 0.6557 0.3650 0.3977; 0.6072 0.3588 0.6506; 0.6396 0.3607 0.9004; 0.6671 0.6022 0.1156; 0.5864 0.6029 0.3663; 0.6716 0.5987 0.6129; 0.5737 0.6006 0.8622; 0.6026 0.8630 0.1467; 0.6445 0.8624 0.3963; 0.6035 0.8608 0.6472; 0.6360 0.8617 0.8972; 0.9176 0.1283 0.1065; 0.8342 0.1417 0.3615; 0.9160 0.1346 0.6194; 0.8261 0.1445 0.8596; 0.8566 0.3748 0.1423; 0.9066 0.3784 0.3900; 0.8580 0.3785 0.6446; 0.8949 0.3801 0.8925; 0.9127 0.6365 0.1178; 0.8345 0.6438 0.3627; 0.9154 0.6376 0.6128; 0.8257 0.6400 0.8651; 0.8492 0.8751 0.1492; 0.9002 0.8831 0.3938; 0.8524 0.8799 0.6433; 0.8961 0.8827 0.8967"}}, "notes_on_the_results": {"doubts": ["The cell that is listed as the polar phase is strongly distorted, and lies 30% of the way to the tetragonal phase. The other energies count from it."]}, "run_times": ["tighter r²SCAN+rVV10 relaxations of the phases in our DFT code, 5 runs (95 atoms): 44 to 65 s each on 8 vCPUs (AMD EPYC, AMD EPYC 9755).", "one route's r²SCAN+rVV10 relaxations and elastic bands in our DFT code, with starts and steps from PET-MAD, 3 runs (95 atoms): 738 to 1,739 s each on 8 vCPUs (AMD EPYC 9755, Intel Xeon Platinum 8488C).", "a search for paths with PET-MAD, and its r²SCAN+rVV10 saddles in our DFT code, 2 runs (95 atoms): 897 to 1,001 s each on 16 vCPUs (Intel Xeon 6975P-C).", "r²SCAN+rVV10 single points in our DFT code, with a search for lower electronic states and Bader charges (95 atoms): 1,908 s on 8 vCPUs (AMD EPYC 9755).", "the phases, bands and saddle relaxed again in r²SCAN, in our DFT code, with steps from PET-MAD (95 atoms): 1,020 s on 8 vCPUs (AMD EPYC 9755).", "tighter r²SCAN relaxations of the phases in our DFT code (95 atoms): 235 s on 8 vCPUs (AMD EPYC 9755).", "r²SCAN single points in our DFT code, with a search for lower electronic states (95 atoms): 457 s on 8 vCPUs (AMD EPYC 9755).", "the phases, bands and saddle relaxed again in PBEsol, in our DFT code, with steps from PET-MAD (95 atoms): 1,003 s on 8 vCPUs (AMD EPYC 9755).", "tighter PBEsol relaxations of the phases in our DFT code (95 atoms): 187 s on 8 vCPUs (AMD EPYC 9755).", "PBEsol single points in our DFT code, with a search for lower electronic states (95 atoms): 161 s on 8 vCPUs (AMD EPYC 9755).", "the phases, bands and saddle relaxed again in LDA, in our DFT code, with steps from PET-MAD (95 atoms): 1,059 s on 8 vCPUs (AMD EPYC 9755).", "tighter LDA relaxations of the phases in our DFT code (95 atoms): 152 s on 8 vCPUs (AMD EPYC 9755).", "LDA single points in our DFT code, with a search for lower electronic states (95 atoms): 252 s on 8 vCPUs (Intel Xeon Platinum 8488C).", "HSE06 single points in our DFT code, with a search for lower electronic states, 2 runs (95 atoms): 11 to 49 s each on one H100.", "r²SCAN+rVV10 single points in our DFT code, with a search for lower electronic states and Berry phases (95 atoms): 3,004 s on 8 vCPUs (Intel Xeon Platinum 8488C).", "r²SCAN single points in our DFT code, with a search for lower electronic states and Berry phases (95 atoms): 1,020 s on 8 vCPUs (AMD EPYC 9755).", "PBEsol single points in our DFT code, with a search for lower electronic states and Berry phases (95 atoms): 401 s on 8 vCPUs (AMD EPYC 9755).", "LDA single points in our DFT code, with a search for lower electronic states and Berry phases (95 atoms): 297 s on 8 vCPUs (AMD EPYC 9755)."]}